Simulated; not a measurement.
{"material": "SrZr₀.₅Hf₀.₅O₃/BaSnO₃ on BaSnO₃(001)", "family": "junctions of perovskite oxides", "design": {"substrate": "BaSnO3", "face": "001", "first": "SrZr0.5Hf0.5O3", "second": "BaSnO3"}, "junction": "SrZr₀.₅Hf₀.₅O₃/BaSnO₃ on BaSnO₃(001)", "structure": "perovskite", "substrate": "BaSnO₃", "face": "(001)", "method": {"program": "dft", "version": "0.2.0 for most permittivities and relaxations of superlattices", "settings": "PAW at 520 eV. Each layer is relaxed in r²SCAN as a strained bulk crystal. Its band edges are those of a dielectric-dependent hybrid, which is PBE0 with its share of exact exchange set once to the inverse of the layer's electronic permittivity in r²SCAN. r²SCAN adds the shifts from a finer k-mesh and from spin–orbit coupling. The potentials at the atoms of an r²SCAN superlattice line up the two layers, whose middles are held while the interfaces relax, and the barriers are the mean of its two interfaces'."}, "check_against_measurements": {"summary": "The barrier for holes was compared with five measured junctions (Schafranek et al., 2011; Treske et al., 2015; Baniecki et al., 2017; Kim et al., 2019; Hoffmann et al., 2026), which are too few for a verdict. Two of the five are photoemission values that their authors think 0.3 and 0.4 eV too small, and two more junctions were left out since laboratories disagree. Its mean error was 0.58 eV in a value, more than the measured values' mean size of 0.34 eV, and 0.43 eV in a change between two junctions, which beats predicting no change (0.73 eV) only through one of the five. Two barriers calculated as 1.1 eV were measured as 0.16 and 0.30 eV, and one calculated as −0.54 eV as 0.15 eV. HSE06, which hadn't been chosen beforehand, did better on the same five, with 0.37 eV in a value and 0.16 eV in a change. The barrier for electrons did worse than predicting no change, with a mean error of 1.2 eV on six junctions, whose values were derived from valence offsets and gaps, or from tunnelling fits that their authors call underestimates (Kim et al., 2017 and 2019; Cho et al., 2021). Alloys and the gaps are unchecked.", "properties": {"barrier for holes": {"bar": "missed, with too few cases, an error in a change of 0.43 eV, against a bar of 0.35 and 0.73 for predicting no change, and an error in a value of 0.58 eV, against a bar of 0.17", "least_change_taken_as_resolved": "0.75 eV"}}, "failed": {"barrier for electrons": "an error in a change of 0.83 eV, against a bar of 0.13 and 0.27 for predicting no change"}}, "warnings": "An alloy is one small ordered cell, the interfaces are undoped, and the atoms don't vibrate. Whether a layer could be grown, or would relax its strain, separate or take another structure, is untested. Each bulk layer keeps a centre of inversion, so a ferroelectric is calculated unpolarised. The superlattice's free planes can polarise. In five junctions with a titanate, barring their moves in the plane changed the r²SCAN line-up by up to 0.05 eV. Relaxed in the DFT code's r²SCAN, eleven alloys' lattice constants lay from 0.1% below to 0.8% above the interpolated ones, so an alloy's strains can be out by that much. Two B cations in equal amounts are in rock-salt order, whose gap may be far from a random alloy's. The layers share an AO plane at one interface and a BO₂ plane at the other, and the barriers are the mean of the two. Those planes leave no charge even where the cations' valences differ, so any electron gas is left out.", "definitions": "The barrier for electrons is the second layer's conduction edge less the first's, and that for holes is the first's valence edge less the second's. Of the four methods, the last is the result, and the only one that the check against measurements speaks of. The substrate only sets the lattice in the plane. Strain is positive under tension, against a lattice that in an alloy is interpolated linearly between calculated ones.", "barriers_from_the_first_layer_into_the_second_eV": {"r²SCAN": {"electrons": -2.893, "holes": -0.039}, "HSE06": {"electrons": -3.089, "holes": 0.069}, "dielectric-dependent hybrid": {"electrons": -3.164, "holes": -0.008}, "that hybrid with spin–orbit coupling": {"electrons": -3.118, "holes": -0.008}}, "calculated_alignment": "between straddling and staggered, as one barrier is under 0.1 eV", "layers": [{"material": "SrZr₀.₅Hf₀.₅O₃", "is_an_ordered_model_of_an_alloy": true, "strains_along_the_cell_vectors_in_the_plane_percent": [0.79, 0.79], "principal_strains_in_the_plane_percent": [0.79, 0.79], "strain_along_the_growth_percent": -0.58, "mean_bonds_A": {"Zr–O": 2.105, "Hf–O": 2.09}, "mean_B_O_B_angles_degrees": {"in the plane": 158.1, "across the plane": 155.5}, "electronic_permittivity_r2scan": 4.16, "share_of_exact_exchange": 0.24, "orbitals_of_the_edges_r2scan": {"valence": {"O 2p": 0.987}, "conduction": {"O 2p": 0.023, "Zr 4d": 0.58, "Hf 5d": 0.397}}, "gap_eV": {"r²SCAN": 4.498, "HSE06": 5.534, "dielectric-dependent hybrid": 6.201, "that hybrid with spin–orbit coupling": 6.157}, "structure_before_relaxing_A": {"symbols": ["O", "O", "O", "O", "O", "O", "O", "O", "O", "O", "O", "O", "Zr", "Hf", "Hf", "Zr", "Sr", "Sr", "Sr", "Sr"], "cell": [[5.842, 0.0, 0.0], [0.0, 5.842, 0.0], [0.0, 0.0, 8.158213]], "positions": [[1.31445, 1.60655, -0.20395], [4.23545, 1.31445, 0.20395], [1.60655, 4.52755, -0.20395], [4.52755, 4.23545, 0.20395], [0.292108, 0.0, 2.039553], [2.628892, 2.921, 2.039553], [1.31445, 1.60655, 4.283056], [4.23545, 1.31445, 3.875157], [1.60655, 4.52755, 4.283056], [4.52755, 4.23545, 3.875157], [-0.292108, 0.0, 6.11866], [3.213108, 2.921, 6.11866], [0.0, 0.0, 0.0], [2.921, 2.921, 0.0], [0.0, 0.0, 4.079106], [2.921, 2.921, 4.079106], [2.921, 0.0, 2.039553], [0.0, 2.921, 2.039553], [2.921, 0.0, 6.11866], [0.0, 2.921, 6.11866]]}, "structure_after_relaxing_A": {"symbols": ["O", "O", "O", "O", "O", "O", "O", "O", "O", "O", "O", "O", "Zr", "Hf", "Hf", "Zr", "Sr", "Sr", "Sr", "Sr"], "cell": [[5.842, 0.0, 0.0], [0.0, 5.842, 0.0], [-0.002551, 0.0, 8.149335]], "positions": [[1.29158, 1.639839, 7.834889], [4.201844, 1.29132, 0.315055], [1.637605, 4.55068, 7.834281], [4.547869, 4.202161, 0.314447], [0.43153, 0.09579, 2.044672], [2.488194, 3.01679, 2.029995], [1.279569, 1.62968, 4.389722], [4.213855, 1.281161, 3.760221], [1.625594, 4.560839, 4.389114], [4.55988, 4.21232, 3.759613], [5.407919, -0.09579, 6.104663], [3.351255, 2.82521, 6.11934], [0.0, -0.0, 0.0], [2.921, 2.921, -0.0], [-0.001275, -0.0, 4.074668], [2.919725, 2.921, 4.074668], [2.955482, -0.153118, 2.036622], [-0.035757, 2.767882, 2.038046], [2.883967, 0.153118, 6.112713], [0.033206, 3.074118, 6.11129]]}}, {"material": "BaSnO₃", "is_an_ordered_model_of_an_alloy": false, "strains_along_the_cell_vectors_in_the_plane_percent": [0.0, 0.0], "principal_strains_in_the_plane_percent": [0.0, 0.0], "strain_along_the_growth_percent": 0.01, "mean_bonds_A": {"Sn–O": 2.066}, "mean_B_O_B_angles_degrees": {"in the plane": 180.0, "across the plane": 180.0}, "electronic_permittivity_r2scan": 4.35, "share_of_exact_exchange": 0.23, "orbitals_of_the_edges_r2scan": {"valence": {"O 2p": 1.0}, "conduction": {"O 2s": 0.264, "Sn 5s": 0.685, "Ba 5s": 0.006, "Ba 6s": 0.045}}, "gap_eV": {"r²SCAN": 1.566, "HSE06": 2.514, "dielectric-dependent hybrid": 3.029, "that hybrid with spin–orbit coupling": 3.031}, "structure_before_relaxing_A": {"symbols": ["O", "O", "O", "O", "O", "O", "O", "O", "O", "O", "O", "O", "Sn", "Sn", "Sn", "Sn", "Ba", "Ba", "Ba", "Ba"], "cell": [[5.842, 0.0, 0.0], [0.0, 5.842, 0.0], [0.0, 0.0, 8.262]], "positions": [[1.31445, 1.60655, -0.206546], [4.23545, 1.31445, 0.206546], [1.60655, 4.52755, -0.206546], [4.52755, 4.23545, 0.206546], [0.292106, 0.0, 2.0655], [2.628894, 2.921, 2.0655], [1.31445, 1.60655, 4.337546], [4.23545, 1.31445, 3.924454], [1.60655, 4.52755, 4.337546], [4.52755, 4.23545, 3.924454], [-0.292106, 0.0, 6.1965], [3.213106, 2.921, 6.1965], [0.0, 0.0, 0.0], [2.921, 2.921, 0.0], [0.0, 0.0, 4.131], [2.921, 2.921, 4.131], [2.921, 0.0, 2.0655], [0.0, 2.921, 2.0655], [2.921, 0.0, 6.1965], [0.0, 2.921, 6.1965]]}, "structure_after_relaxing_A": {"symbols": ["O", "O", "O", "O", "O", "O", "O", "O", "O", "O", "O", "O", "Sn", "Sn", "Sn", "Sn", "Ba", "Ba", "Ba", "Ba"], "cell": [[5.842, 0.0, 0.0], [0.0, 5.842, 0.0], [0.0, 0.0, 8.262715]], "positions": [[1.460458, 1.460565, 8.26254], [4.381458, 1.460435, 0.000175], [1.460542, 4.381565, 8.26254], [4.381542, 4.381435, 0.000175], [0.000294, 3.1e-05, 2.065679], [2.920706, 2.921031, 2.065679], [1.460458, 1.460565, 4.131533], [4.381458, 1.460435, 4.131183], [1.460542, 4.381565, 4.131533], [4.381542, 4.381435, 4.131183], [5.841706, -3.1e-05, 6.197037], [2.921294, 2.920969, 6.197037], [0.0, 0.0, 0.0], [2.921, 2.921, 0.0], [0.0, 0.0, 4.131358], [2.921, 2.921, 4.131358], [2.921014, 0.000143, 2.065679], [-1.4e-05, 2.921143, 2.065679], [2.920986, -0.000143, 6.197037], [1.4e-05, 2.920857, 6.197037]]}}], "superlattice": {"thicknesses_A": {"BaSnO₃": 22.7, "SrZr₀.₅Hf₀.₅O₃": 26.5}, "atoms_held": [1, 3, 6, 8, 11, 14, 17, 20, 23, 26, 29, 31, 34, 36, 39, 42, 45, 48, 51, 53, 56, 59, 63, 66, 70, 73, 76, 79, 82, 85, 89, 92, 95, 98, 102, 105, 108, 111, 115, 118], "structure_before_relaxing_A": {"symbols": ["O", "O", "O", "O", "O", "O", "O", "O", "O", "O", "O", "O", "O", "O", "O", "O", "O", "O", "O", "O", "O", "O", "O", "O", "O", "O", "O", "O", "O", "O", "O", "O", "O", "Sn", "Sn", "Sn", "Sn", "Sn", "Sn", "Sn", "Sn", "Sn", "Sn", "Sn", "Ba", "Ba", "Ba", "Ba", "Ba", "Ba", "Ba", "Ba", "Ba", "Ba", "Ba", "O", "O", "O", "O", "O", "O", "O", "O", "O", "O", "O", "O", "O", "O", "O", "O", "O", "O", "O", "O", "O", "O", "O", "O", "O", "O", "O", "O", "O", "O", "O", "O", "O", "O", "O", "O", "O", "O", "O", "Zr", "Zr", "Zr", "Hf", "Hf", "Hf", "Hf", "Hf", "Hf", "Hf", "Zr", "Zr", "Zr", "Sr", "Sr", "Sr", "Sr", "Sr", "Sr", "Sr", "Sr", "Sr", "Sr", "Sr", "Sr", "Sr"], "cell": [[5.842, 0.0, 0.0], [0.0, 5.842, 0.0], [-0.008291, 0.0, 49.207805]], "positions": [[1.452167, 1.460565, 49.20763], [1.460458, 1.460565, 8.26254], [1.460458, 1.460565, 16.525255], [4.381458, 1.460435, 8.26289], [4.381458, 1.460435, 16.525605], [1.452251, 4.381565, 49.20763], [1.460542, 4.381565, 8.26254], [1.460542, 4.381565, 16.525255], [4.381542, 4.381435, 8.26289], [4.381542, 4.381435, 16.525605], [0.000294, 3.1e-05, 2.065679], [0.000294, 3.1e-05, 10.328394], [0.000294, 3.1e-05, 18.591109], [2.920706, 2.921031, 2.065679], [2.920706, 2.921031, 10.328394], [2.920706, 2.921031, 18.591109], [1.460458, 1.460565, 4.131533], [1.460458, 1.460565, 12.394248], [1.460458, 1.460565, 20.656963], [4.381458, 1.460435, 4.131183], [4.381458, 1.460435, 12.393898], [4.381458, 1.460435, 20.656613], [1.460542, 4.381565, 4.131533], [1.460542, 4.381565, 12.394248], [1.460542, 4.381565, 20.656963], [4.381542, 4.381435, 4.131183], [4.381542, 4.381435, 12.393898], [4.381542, 4.381435, 20.656613], [-0.000294, 5.841969, 6.197037], [-0.000294, 5.841969, 14.459752], [2.921294, 2.920969, 6.197037], [2.921294, 2.920969, 14.459752], [2.921294, 2.920969, 22.722467], [-0.0, 0.0, -0.0], [-0.0, 0.0, 8.262715], [-0.0, 0.0, 16.52543], [2.921, 2.921, 8.262715], [2.921, 2.921, 16.52543], [-0.0, 0.0, 4.131358], [-0.0, 0.0, 12.394073], [-0.0, 0.0, 20.656788], [2.921, 2.921, 4.131358], [2.921, 2.921, 12.394073], [2.921, 2.921, 20.656788], [2.921014, 0.000143, 2.065679], [2.921014, 0.000143, 10.328394], [2.921014, 0.000143, 18.591109], [-1.4e-05, 2.921143, 2.065679], [-1.4e-05, 2.921143, 10.328394], [-1.4e-05, 2.921143, 18.591109], [2.920986, 5.841857, 6.197037], [2.920986, 5.841857, 14.459752], [1.4e-05, 2.920857, 6.197037], [1.4e-05, 2.920857, 14.459752], [1.4e-05, 2.920857, 22.722467], [1.293493, 1.639839, 24.445354], [1.290942, 1.639839, 32.594689], [1.288391, 1.639839, 40.744024], [4.201206, 1.29132, 25.074855], [4.198655, 1.29132, 33.22419], [4.196104, 1.29132, 41.373525], [4.201844, 1.29132, 0.315055], [1.639518, 4.55068, 24.444746], [1.636967, 4.55068, 32.594081], [1.634416, 4.55068, 40.743416], [4.547231, 4.202161, 25.074247], [4.54468, 4.202161, 33.223582], [4.542129, 4.202161, 41.372917], [4.547869, 4.202161, 0.314447], [0.430892, 0.09579, 26.804472], [0.428341, 0.09579, 34.953807], [0.42579, 0.09579, 43.103142], [2.487556, 3.01679, 26.789795], [2.485005, 3.01679, 34.93913], [2.482454, 3.01679, 43.088465], [1.278931, 1.62968, 29.149522], [1.27638, 1.62968, 37.298857], [1.273829, 1.62968, 45.448192], [4.213217, 1.281161, 28.520021], [4.210666, 1.281161, 36.669356], [4.208115, 1.281161, 44.818691], [1.624956, 4.560839, 29.148914], [1.622405, 4.560839, 37.298249], [1.619854, 4.560839, 45.447584], [4.559242, 4.21232, 28.519413], [4.556691, 4.21232, 36.668748], [4.55414, 4.21232, 44.818083], [5.409832, 5.74621, 22.715128], [5.407281, 5.74621, 30.864463], [5.40473, 5.74621, 39.013798], [5.402179, 5.74621, 47.163133], [3.350617, 2.82521, 30.87914], [3.348066, 2.82521, 39.028475], [3.345515, 2.82521, 47.17781], [-0.000638, -0.0, 24.7598], [-0.003189, -0.0, 32.909135], [-0.00574, -0.0, 41.05847], [2.920362, 2.921, 24.7598], [2.917811, 2.921, 32.909135], [2.91526, 2.921, 41.05847], [2.921, 2.921, -0.0], [-0.001913, -0.0, 28.834468], [-0.004464, -0.0, 36.983803], [-0.007015, -0.0, 45.133138], [2.919087, 2.921, 28.834468], [2.916536, 2.921, 36.983803], [2.913985, 2.921, 45.133138], [2.954844, 5.688882, 26.796422], [2.952293, 5.688882, 34.945757], [2.949742, 5.688882, 43.095092], [5.805605, 2.767882, 26.797846], [5.803054, 2.767882, 34.947181], [5.800503, 2.767882, 43.096516], [2.88588, 0.153118, 22.723178], [2.883329, 0.153118, 30.872513], [2.880778, 0.153118, 39.021848], [2.878227, 0.153118, 47.171183], [0.032568, 3.074118, 30.87109], [0.030017, 3.074118, 39.020425], [0.027466, 3.074118, 47.16976]]}, "structure_after_relaxing_A": {"symbols": ["O", "O", "O", "O", "O", "O", "O", "O", "O", "O", "O", "O", "O", "O", "O", "O", "O", "O", "O", "O", "O", "O", "O", "O", "O", "O", "O", "O", "O", "O", "O", "O", "O", "Sn", "Sn", "Sn", "Sn", "Sn", "Sn", "Sn", "Sn", "Sn", "Sn", "Sn", "Ba", "Ba", "Ba", "Ba", "Ba", "Ba", "Ba", "Ba", "Ba", "Ba", "Ba", "O", "O", "O", "O", "O", "O", "O", "O", "O", "O", "O", "O", "O", "O", "O", "O", "O", "O", "O", "O", "O", "O", "O", "O", "O", "O", "O", "O", "O", "O", "O", "O", "O", "O", "O", "O", "O", "O", "O", "Zr", "Zr", "Zr", "Hf", "Hf", "Hf", "Hf", "Hf", "Hf", "Hf", "Zr", "Zr", "Zr", "Sr", "Sr", "Sr", "Sr", "Sr", "Sr", "Sr", "Sr", "Sr", "Sr", "Sr", "Sr", "Sr"], "cell": [[5.842, 0.0, 0.0], [0.0, 5.842, 0.0], [-0.008291, 0.0, 49.207805]], "positions": [[1.415906, 1.484871, 49.004242], [1.460458, 1.460565, 8.26254], [1.4496, 1.471031, 16.500834], [4.381458, 1.460435, 8.26289], [4.374981, 1.457085, 16.558812], [1.468788, 4.41408, 49.00404], [1.460542, 4.381565, 8.26254], [1.466133, 4.390091, 16.486809], [4.381542, 4.381435, 8.26289], [4.388255, 4.374438, 16.549004], [0.137049, -0.001774, 2.062712], [0.000294, 3.1e-05, 10.328394], [0.081195, -0.01877, 18.587865], [2.803993, 2.920873, 2.079491], [2.920706, 2.921031, 10.328394], [2.829065, 2.937239, 18.588455], [1.463985, 1.455575, 4.187745], [1.460458, 1.460565, 12.394248], [1.509944, 1.409994, 20.75662], [4.387302, 1.46206, 4.077728], [4.381458, 1.460435, 12.393898], [4.408522, 1.491642, 20.531668], [1.456745, 4.379076, 4.189162], [1.460542, 4.381565, 12.394248], [1.458722, 4.383753, 20.78328], [4.381455, 4.385603, 4.078055], [4.381542, 4.381435, 12.393898], [4.333773, 4.427646, 20.588693], [-0.035515, 5.842322, 6.199014], [-0.000294, 5.841969, 14.459752], [2.957486, 2.9206, 6.19755], [2.921294, 2.920969, 14.459752], [3.090931, 2.836652, 22.689073], [-0.015763, 0.008482, -0.019816], [0.0, 0.0, 8.262715], [0.005544, 0.000239, 16.523681], [2.921, 2.921, 8.262715], [2.912546, 2.92381, 16.524032], [0.01122, -0.000215, 4.131026], [0.0, 0.0, 12.394073], [-0.012325, 0.006038, 20.65144], [2.911982, 2.921252, 4.13387], [2.921, 2.921, 12.394073], [2.931376, 2.92388, 20.653026], [2.929606, 0.001467, 2.085968], [2.921014, 0.000143, 10.328394], [2.920046, 0.004695, 18.589561], [-0.006147, 2.920577, 2.083262], [-1.4e-05, 2.921143, 10.328394], [-0.004184, 2.926379, 18.577526], [2.923935, 5.84198, 6.200604], [2.920986, 5.841857, 14.459752], [-0.001788, 2.920757, 6.200246], [1.4e-05, 2.920857, 14.459752], [0.009998, 2.940396, 22.668807], [1.290268, 1.649537, 24.63179], [1.290942, 1.639839, 32.594689], [1.285535, 1.640078, 40.746749], [4.21324, 1.289333, 24.99263], [4.198655, 1.29132, 33.22419], [4.190877, 1.284672, 41.372219], [4.355659, 1.431033, 0.132718], [1.712546, 4.606879, 24.496928], [1.636967, 4.55068, 32.594081], [1.636571, 4.55169, 40.745315], [4.578023, 4.184165, 24.999456], [4.54468, 4.202161, 33.223582], [4.547035, 4.195292, 41.371675], [4.406815, 4.36104, 0.125153], [0.392802, 0.038364, 26.809507], [0.428341, 0.09579, 34.953807], [0.412957, 0.095908, 43.105231], [2.533547, 3.048748, 26.790081], [2.485005, 3.01679, 34.93913], [2.490989, 3.017433, 43.083397], [1.272955, 1.632552, 29.119864], [1.27638, 1.62968, 37.298857], [1.232643, 1.669489, 45.411652], [4.20549, 1.26793, 28.51461], [4.210666, 1.281161, 36.669356], [4.179934, 1.251685, 44.857354], [1.63041, 4.56024, 29.156049], [1.622405, 4.560839, 37.298249], [1.662402, 4.599213, 45.412193], [4.575748, 4.192087, 28.548021], [4.556691, 4.21232, 36.668748], [4.582074, 4.183397, 44.862508], [5.59887, 5.860301, 22.683189], [5.407522, 5.752519, 30.86754], [5.40473, 5.74621, 39.013798], [5.492486, 5.784665, 47.168114], [3.349329, 2.81353, 30.880529], [3.348066, 2.82521, 39.028475], [3.24873, 2.855386, 47.172002], [0.036479, -0.024332, 24.768531], [-0.003189, 0.0, 32.909135], [-0.008279, -0.002178, 41.057737], [2.912623, 2.906577, 24.766524], [2.917811, 2.921, 32.909135], [2.917019, 2.91926, 41.05464], [2.939673, 2.931088, -0.016334], [-0.007148, -0.005359, 28.840358], [-0.004464, 0.0, 36.983803], [0.006136, -0.012496, 45.135383], [2.928221, 2.92526, 28.838303], [2.916536, 2.921, 36.983803], [2.897259, 2.907484, 45.122853], [2.946555, 5.699446, 26.758064], [2.952293, 5.688882, 34.945757], [2.944859, 5.681345, 43.102865], [5.826118, 2.765335, 26.797065], [5.803054, 2.767882, 34.947181], [5.802957, 2.758311, 43.105366], [2.940052, 0.046853, 22.61862], [2.883689, 0.15433, 30.870357], [2.880778, 0.153118, 39.021848], [2.91107, 0.090584, 47.20546], [0.033919, 3.071926, 30.865116], [0.030017, 3.074118, 39.020425], [-0.015445, 3.010455, 47.20376]]}}, "run_times": ["r²SCAN relaxation of a strained layer in the DFT code, 4 runs (20 atoms): 31 to 136 s each on 16 vCPUs (AMD EPYC, Intel Xeon).", "r²SCAN bands and permittivity of a strained layer in the DFT code, 2 runs (20 atoms): 57 to 176 s each on 16 vCPUs (AMD EPYC, Intel Xeon).", "r²SCAN, HSE06, dielectric-dependent hybrid and spin–orbit levels of a strained layer in the DFT code, 2 runs (20 atoms): 113 to 143 s each on 16 vCPUs (AMD EPYC).", "r²SCAN relaxation of the superlattice (120 atoms): 452 s on 16 vCPUs (Intel Xeon)."]}